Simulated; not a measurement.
{"formula": "MgPdCuGe", "space_group": "F-43m", "property": "plasma frequency and Fermi velocity", "method": {"name": "r²SCAN", "program": "The DFT code and BoltzTraP2 26.3.1", "known_error": "In our tests on 28 metals, its plasma frequencies missed the measured ones by 13% in the median and were mostly too high, most of all in the magnets Fe and FeSn, at 1.7 and 2.6 times the measured."}, "notes": ["BoltzTraP2 interpolated the bands from 120 irreducible k-points. The sums over the Fermi surface are at 300 K, without spin–orbit coupling. The plasma frequency is Drude's, unscreened. All electrons are taken to have one mean free path λ, which isn't calculated. Correlations that make electrons heavier are left out."], "values": {"plasma_frequency_eV": 6.82, "rms_fermi_velocity_1e5_m_per_s": 9.81, "resistivity_times_mean_free_path_1e-16_ohm_m2": 10.6}, "structure": {"cell": {"a": 6.165}, "sites": [["Mg", "4a", 0, 0, 0], ["Pd", "4c", 0.25, 0.25, 0.25], ["Cu", "4d", 0.75, 0.75, 0.75], ["Ge", "4b", 0.5, 0.5, 0.5]], "relaxed_in": "r²SCAN", "starting_structure": "a calculated one from the Open Quantum Materials Database"}, "ground_state": {"method": "r²SCAN", "program": "dft", "energy_above_hull_meV_per_atom": 100, "magnetic_order": "none"}, "notes_on_the_results": {"notes": ["On their own k-mesh, these sums have 0.27 states per eV and atom at the Fermi level."]}, "run_times": {"this_property": ["r²SCAN single point with band energies, 3 runs (4 atoms, 9×9×9 k-mesh): from 8 s (bands at 56 k-points) to 26 s (bands at 320 k-points) on 4 vCPUs, summing to 49 s.", "BoltzTraP2, band interpolation and Boltzmann transport, 2 runs (4 atoms, 3 bands): 7 s (56 irreducible k-points) and 7 s (120 irreducible k-points) on 4 vCPUs (Intel Xeon).", "Together these used 4.2 vCPU-minutes."]}}